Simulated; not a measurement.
{"formula": "ZnAl10O16", "space_group": "R3m", "property": "large polarons", "method": {"name": "r²SCAN, by Fröhlich's model and Feynman's solution of it, from the band masses, the Born charges and the vibrations at Γ", "program": "dft", "known_error": "In our tests on six simple semiconductors and halides, the electrons' coupling lay within 20% of the value that follows from measurements in five (listed by Devreese, arXiv:cond-mat/0004497) and was half of it in CuCl (whose measured phonon we took from memory), and holes, edges of d or f bands and compounds of Pb, Bi or Po weren't tested."}, "notes": ["Masses are in electron masses, at the polar phonons' energy from each band edge, and α is the Fröhlich coupling. The model leaves out short-range forces, which can trap a carrier whatever its α.", "The remaining notes are on the crystal's structure and ground state.", "The gap in r²SCAN is typically 20 to 30% too narrow, by our tests."], "structure": {"cell": {"a": 5.656, "c": 27.116}, "sites": [["Zn", "3a", 0, 0, 0.0002], ["Al", "3a", 0, 0, 0.1185], ["Al", "3a", 0, 0, 0.3118], ["Al", "3a", 0, 0, 0.5001], ["Al", "3a", 0, 0, 0.6213], ["Al", "9b", 0.1615, 0.8385, 0.8895], ["Al", "9b", 0.1686, 0.8314, 0.3968], ["O", "3a", 0, 0, 0.1874], ["O", "3a", 0, 0, 0.4344], ["O", "3a", 0, 0, 0.6878], ["O", "3a", 0, 0, 0.9273], ["O", "9b", 0.1542, 0.8458, 0.2676], ["O", "9b", 0.165, 0.835, 0.7629], ["O", "9b", 0.166, 0.834, 0.5237], ["O", "9b", 0.1875, 0.8125, 0.0217]], "relaxed_in": "r²SCAN", "starting_structure": "a calculated one from the Materials Project"}, "values": {"electron_frohlich_coupling": 1.61, "electron_polaron_binding_meV": 162, "electron_polaron_mass_m_e": 0.57, "hole_frohlich_coupling": 6.44, "hole_polaron_binding_meV": null, "hole_polaron_mass_m_e": null, "mean_longitudinal_polar_phonon_meV": 99}, "ground_state": {"method": "r²SCAN", "program": "dft", "energy_above_hull_meV_per_atom": 29, "magnetic_order": "none"}, "notes_on_the_results": {"notes": ["ε∞ is 3.04 and ε₀ is 8.46, and 1/ε∞ − 1/ε₀, as a mean over directions, is 0.211. The longitudinal polar modes that screen most lie between 72 and 115 meV.", "Electrons: the conductivity mass is 0.42, and α uses ⟨√m⟩² = 0.41. Summed over the polar modes, α is 1.61, and with a mean phonon of 99 meV the length √(ħ/2mω) is 9.7 Å. The polaron is bound by 162 meV, and its mass is 0.57.", "Holes: the conductivity mass is 9.8, and α uses ⟨√m⟩² = 6.6. Summed over the polar modes, α is 6.44, and with a mean phonon of 99 meV the length √(ħ/2mω) is 2.4 Å. The polaron is bound by 719 meV, and its mass is 100. By direction and band, the masses run from about 3.1 to 19 or more, so one mass stands for them only roughly. The polaron's binding and mass count as no value, since so strongly coupled a carrier may well trap itself and hop, which a large polaron's model doesn't describe. Many carriers would lie further from the edge than the band was followed, so the conductivity mass and the polaron's mass are rough.", "Each band within 0.12 eV of an edge is calculated out to 0.4 Å⁻¹ from it, and interpolated smoothly between the calculated directions. The conductivity mass is from the carriers' mean squared speed in those bands, by Boltzmann's weights. Their kT is set to two fifths of the phonons' energy, so that a parabolic band's current would be carried at that energy.", "For the coupling and the range of masses, a band is taken as a parabola in each direction, which understates α and the polaron's mass where it flattens further out. Where it doesn't reach the phonons' energy, the parabola is fitted where it comes nearest to that, and is rough. In the coupling, a split-off band counts by its Boltzmann factor at 300 K, or is left out if it's over 0.04 eV away and flat in some direction. A polaron's mass is the conductivity mass times the factor that Feynman's whole solution gives for the ellipsoid that best fits its band."]}, "run_times": {"this_property": ["r²SCAN DFPT Γ-point phonons, permittivity and Born charges with their ground state (27 atoms, 32 k-points, 32-point k-mesh for the density and further k-points of its own for the field's response): 43 s on 16 vCPUs (AMD EPYC).", "r²SCAN single point with band energies, 2 runs (27 atoms, 32 k-points): 10 s (bands at 56 k-points) and 11 s (bands at 98 k-points) on 16 vCPUs (AMD EPYC).", "Together these used 17 vCPU-minutes."]}}